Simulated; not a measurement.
{"formula": "FeCo2AlC", "space_group": "P4/mmm", "property": "magnetic ground state among collinear orders", "method": {"name": "r²SCAN", "program": "dft", "known_error": "On metals of V to Ni other than oxides and halides in our tests, it told rightly whether a magnet has a net moment or is an antiferromagnet in 82 of 96, made strong magnets' net moments 14% too large on average, and gave moments to 13 of 22 that have no magnetic order. Its competing phases and elements may have used any of our builds. Put on one zero, their energies agreed within 0.13 meV per atom in nine of ten, but about one magnetic run in fifty ended in another state."}, "notes": ["The moments are spins alone, and a site's is that within a sphere whose radius is about 0.4 of its atom's shortest bond.", "r²SCAN puts the magnetic metals Cr, Fe and Co too low in energy beside many of their compounds, so one that has been made can seem unstable, most of all where that element is among its competing phases.", "Plain r²SCAN's moments in the antiferromagnetic metals that we tested were about right where the measured ones are large, but 1 to 2 μB too high where those are about 2 μB or less. Plain r²SCAN also gives moments, small or large, to many metals that have no magnetic order."], "caution": "Some of these results are doubtful; see the notes after them.", "structure": {"cell": {"a": 3.708, "c": 3.765}, "sites": [["Fe", "1a", 0, 0, 0], ["Co", "2e", 0, 0.5, 0.5], ["Al", "1c", 0.5, 0.5, 0], ["C", "1b", 0, 0, 0.5]], "relaxed_in": "r²SCAN", "starting_structure": "a calculated one from the Alexandria database"}, "values": {"magnetic_order": "antiferromagnetic", "kind_of_order_is_decided_in_this_method": true, "net_moment_μB_per_formula_unit": 0.0, "site_moments_μB": {"Fe": [1.76, -1.76], "Co": [0.57, -0.57]}, "list_of_orders": [{"order": "the ground state's order (spins opposed in half of the Co–Fe pairs at 2.65 Å, half of the Co–Co pairs at 2.66 Å, none of the Fe–Fe pairs at 3.73 Å and all at 3.76 Å)", "energy_meV_per_magnetic_atom": -3.3}, {"order": "spins opposed in half of the Co–Fe pairs at 2.65 Å, none of the Co–Co pairs at 2.66 Å, all of the Fe–Fe pairs at 3.73 Å and none at 3.76 Å (0.9 μB on Co)", "energy_meV_per_magnetic_atom": -2.4}, {"order": "parallel spins (1.0 μB on Co)", "energy_meV_per_magnetic_atom": 0}, {"order": "Co opposed to Fe (spins opposed in all of the Co–Fe pairs at 2.65 Å, none of the Co–Co pairs at 2.66 Å, none of the Fe–Fe pairs at 3.73 Å and none at 3.76 Å) (1.1 μB on Co)", "energy_meV_per_magnetic_atom": 13.9}]}, "ground_state": {"method": "r²SCAN", "program": "dft", "energy_above_hull_meV_per_atom": 256}, "notes_on_the_results": {"notes": ["By their coarse meshes of k-points, the list's energies can be several meV off.", "Spins are opposed in half of the Co–Co pairs at 2.62 Å and in half of the Co–Fe pairs at 2.64 Å. The spins form (110) layers 1.3 Å apart, two up and two down.", "This is the lowest state found from 16 collinear starts. The list's distances and energies, per Fe or Co atom, are from rougher runs with fewer k-points, on the structure relaxed from parallel spins. With the two compared states relaxed and with the full k-points, this state lies 16.4 meV per Fe or Co atom below parallel spins. The list leaves out further states, from +8.8 up.", "In its magnetic order, a distortion strains the crystal by up to 0.7% and shifts atoms by up to 0.02 Å, which is averaged out in the structure that is given."]}}